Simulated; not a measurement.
{"formula": "ZnIn2Te4", "space_group": "I-4", "property": "cell", "units": {"volume": "Å³ per atom", "a": "Å", "c": "Å"}, "notes": ["A calculated cell leaves out zero-point and thermal expansion, unless its method names them.", "The starting structure is a calculated one from the Materials Project, with 7 atoms in the primitive cell.", "A method without structure_from relaxed the crystal itself. Its time sums all of its runs on this crystal, with any search of magnetic orders. A method with structure_from starts from that ground state, whose runs its time leaves out, and so does one with relaxed_again_from, which then relaxes the crystal by its own method. Runs on elements and free atoms, which many crystals share, are mostly left out too. Machines differ, so like runs' times can differ severalfold. K-points are counted before symmetry."], "calculated": {"the local density approximation": [{"method": "LDA", "program": "our DFT code", "values": {"volume": 31.57, "a": 6.03, "c": 12.155}, "vCPU_hours": 0.051, "longest_run": "Our DFT code, LDA single point with band energies (7 atoms, 5×5×5 k-mesh, bands at 97 k-points): 13 s on 4 vCPUs (AMD EPYC)"}], "GGAs": [{"method": "AM05", "program": "VASP 6.6.1", "values": {"volume": 33.62, "a": 6.155, "c": 12.424}}, {"method": "BLYP", "program": "our DFT code", "values": {"volume": 38.46, "a": 6.435, "c": 13.005}, "vCPU_hours": 0.084, "longest_run": "Our DFT code, BLYP single point with band energies (7 atoms, 5×5×5 k-mesh, bands at 80 k-points): 14 s on 4 vCPUs (AMD EPYC)"}, {"method": "PBE", "program": "VASP 6.6.1", "values": {"volume": 35.19, "a": 6.247, "c": 12.623}}, {"method": "PBE", "program": "our DFT code", "values": {"volume": 35.18, "a": 6.248, "c": 12.618}, "vCPU_hours": 0.077, "longest_run": "Our DFT code, PBE single point with band energies (7 atoms, 5×5×5 k-mesh, bands at 80 k-points): 13 s on 4 vCPUs (AMD EPYC)"}, {"method": "PBEsol", "program": "our DFT code", "values": {"volume": 32.73, "a": 6.102, "c": 12.306}, "vCPU_hours": 0.052, "longest_run": "Our DFT code, PBEsol single point with band energies (7 atoms, 5×5×5 k-mesh, bands at 97 k-points): 13 s on 4 vCPUs (AMD EPYC)"}, {"method": "PBEsol", "program": "VASP 6.6.1", "values": {"volume": 32.81, "a": 6.109, "c": 12.31}}, {"method": "revPBE", "program": "our DFT code", "values": {"volume": 36.76, "a": 6.341, "c": 12.8}, "vCPU_hours": 0.083, "longest_run": "Our DFT code, revPBE single point with band energies (7 atoms, 5×5×5 k-mesh, bands at 80 k-points): 14 s on 4 vCPUs (AMD EPYC)"}, {"method": "RPBE", "program": "our DFT code", "values": {"volume": 37.4, "a": 6.378, "c": 12.869}, "vCPU_hours": 0.081, "longest_run": "Our DFT code, RPBE single point with band energies (7 atoms, 5×5×5 k-mesh, bands at 80 k-points): 14 s on 4 vCPUs (AMD EPYC)"}], "GGAs with dispersion forces": [{"method": "BEEF-vdW", "program": "VASP 6.6.1", "values": {"volume": 35.93, "a": 6.293, "c": 12.704}}, {"method": "optB86b-vdW", "program": "VASP 6.6.1", "values": {"volume": 33.66, "a": 6.174, "c": 12.363}}, {"method": "optB88-vdW", "program": "VASP 6.6.1", "values": {"volume": 34.42, "a": 6.217, "c": 12.466}}, {"method": "PBE+D3", "program": "our DFT code", "values": {"volume": 32.92, "a": 6.113, "c": 12.331}, "vCPU_hours": 0.053, "longest_run": "Our DFT code, PBE+D3 single point with band energies (7 atoms, 5×5×5 k-mesh, bands at 97 k-points): 14 s on 4 vCPUs (AMD EPYC)"}, {"method": "rev-vdW-DF2", "program": "VASP 6.6.1", "values": {"volume": 33.77, "a": 6.18, "c": 12.379}}, {"method": "revPBE+D3", "program": "our DFT code", "values": {"volume": 32.3, "a": 6.095, "c": 12.172}, "vCPU_hours": 0.041, "longest_run": "Our DFT code, revPBE+D3 single point with band energies (7 atoms, 4×4×4 k-mesh, bands at 62 k-points): 11 s on 4 vCPUs (AMD EPYC)"}, {"method": "rVV10", "program": "VASP 6.6.1", "values": {"volume": 34.99, "a": 6.251, "c": 12.534}}, {"method": "vdW-DF-cx", "program": "VASP 6.6.1", "values": {"volume": 32.99, "a": 6.136, "c": 12.269}}, {"method": "vdW-DF2", "program": "VASP 6.6.1", "values": {"volume": 38.29, "a": 6.422, "c": 13.001}}, {"method": "vdW-DF3-opt2", "program": "VASP 6.6.1", "values": {"volume": 33.55, "a": 6.168, "c": 12.348}}], "meta-GGAs": [{"method": "LAK", "program": "VASP 6.6.1", "values": {"volume": 36.51, "a": 6.327, "c": 12.768}}, {"method": "MS2", "program": "VASP 6.6.1", "values": {"volume": 33.52, "a": 6.155, "c": 12.391}}, {"method": "revTPSS", "program": "VASP 6.6.1", "values": {"volume": 33.78, "a": 6.175, "c": 12.404}}, {"method": "r²SCAN", "program": "our DFT code", "values": {"volume": 34.34, "a": 6.21, "c": 12.465}, "vCPU_hours": 0.07, "longest_run": "Our DFT code, r²SCAN single point with band energies (7 atoms, 36 k-points, bands at 62 k-points): 21 s on 4 vCPUs (Intel Xeon Platinum 8259CL)"}, {"method": "r²SCAN", "program": "VASP 6.6.1", "values": {"volume": 34.35, "a": 6.207, "c": 12.481}}, {"method": "r²SCAN", "program": "ABINIT 10.8.3", "values": {"volume": 34.36, "a": 6.207, "c": 12.483}}, {"method": "r²SCAN+D3", "program": "our DFT code", "values": {"volume": 33.48, "a": 6.161, "c": 12.348}, "vCPU_hours": 0.049, "longest_run": "Our DFT code, r²SCAN+D3 single point with band energies (7 atoms, 36 k-points, bands at 62 k-points): 11 s on 4 vCPUs (AMD EPYC)"}, {"method": "r²SCAN+D4", "program": "our DFT code", "values": {"volume": 33.72, "a": 6.175, "c": 12.382}, "vCPU_hours": 0.046, "longest_run": "Our DFT code, r²SCAN+D4 single point with band energies (7 atoms, 36 k-points, bands at 62 k-points): 11 s on 4 vCPUs (AMD EPYC)"}, {"method": "r²SCAN+rVV10", "program": "our DFT code", "values": {"volume": 33.41, "a": 6.157, "c": 12.335}, "vCPU_hours": 0.1, "longest_run": "Our DFT code, r²SCAN+rVV10 single point (7 atoms, 36 k-points, spin-polarised): 29 s on 4 vCPUs (AMD EPYC 7R43)"}, {"method": "SCAN", "program": "VASP 6.6.1", "values": {"volume": 33.95, "a": 6.18, "c": 12.443}}], "hybrid functionals": [{"method": "B3LYP", "program": "our DFT code", "values": {"volume": 36.89, "a": 6.357, "c": 12.782}, "vCPU_hours": 0.36, "longest_run": "Our DFT code, B3LYP single point with band energies (7 atoms, 75 k-points, bands at 4 k-points): 44 s on 16 vCPUs (AMD EPYC)"}, {"method": "HSE06", "program": "our DFT code", "values": {"volume": 34.41, "a": 6.213, "c": 12.479}, "vCPU_hours": 0.36, "longest_run": "Our DFT code, HSE06 single point with band energies (7 atoms, 75 k-points, bands at 3 k-points): 34 s on 16 vCPUs (AMD EPYC)"}, {"method": "HSE06", "program": "VASP 6.6.1", "values": {"volume": 34.33, "a": 6.202, "c": 12.493}}, {"method": "HSE06+D3", "program": "our DFT code", "values": {"volume": 31.89, "a": 6.06, "c": 12.159}, "vCPU_hours": 0.39, "longest_run": "Our DFT code, r²SCAN+rVV10 single point (7 atoms, 36 k-points, spin-polarised): 29 s on 4 vCPUs (AMD EPYC 7R43)"}, {"method": "HSEsol", "program": "our DFT code", "values": {"volume": 32.83, "a": 6.117, "c": 12.283}, "vCPU_hours": 0.66, "longest_run": "Our DFT code, HSEsol relaxation (7 atoms, 3×3×3 k-mesh, 5 steps): 90 s on 16 vCPUs (AMD EPYC)"}, {"method": "PBE0", "program": "our DFT code", "values": {"volume": 34.33, "a": 6.208, "c": 12.471}, "vCPU_hours": 0.66, "longest_run": "Our DFT code, PBE0 single point with band energies (7 atoms, 75 k-points, bands at 3 k-points): 1.9 min on 16 vCPUs (Intel Xeon)"}, {"method": "r²SCAN0", "program": "our DFT code", "values": {"volume": 33.95, "a": 6.186, "c": 12.422}, "vCPU_hours": 0.28, "longest_run": "Our DFT code, r²SCAN0 single point with band energies (7 atoms, 75 k-points, bands at 3 k-points): 33 s on 16 vCPUs (AMD EPYC)"}, {"method": "r²SCANh", "program": "our DFT code", "values": {"volume": 34.2, "a": 6.2, "c": 12.455}, "vCPU_hours": 0.34, "longest_run": "Our DFT code, r²SCANh single point with band energies (7 atoms, 75 k-points, bands at 3 k-points): 33 s on 16 vCPUs (AMD EPYC)"}]}, "without_a_value": [{"methods": ["r²SCAN-L in VASP"], "why": "Our set-up doesn't run it."}, {"methods": ["OFR2 in VASP"], "why": "Our set-up doesn't run it."}]}